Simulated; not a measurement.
{"molecule": "MoOCl(OMe)", "what": "How chloro(methoxo)oxomolybdenum ionises, takes up an electron and breaks into ions, in the gas", "formula": "CH3ClMoO2", "ligands": {"OMe": "methoxo"}, "about": "Each species is calculated as one molecule in vacuum, in its lowest form found. Molecules are chosen to fill series, and some have never been made.", "series": ["The ions of MoOClX, in the gas", "The ions of MoOₙCl(OMe), in the gas", "Ions by the loss of O from MoOClX, in the gas", "Ions by the loss of Cl from MoOClX, in the gas", "Ions by the loss of Cl from MoOₙCl(OMe), in the gas", "Ions by the loss of X from MoOClX, in the gas", "Ions by the loss of OMe from MoOₙCl(OMe), in the gas"], "method": {"program": "PySCF 2.15.1, with density fitting. Our own code converges most of its orbitals, by direct minimisation, moves the atoms, and does some of its sums in a faster order.", "structures": "Relaxed in ωB97X-D3(BJ) and def2-TZVP (def2-SVP on C and H past 12 atoms), with core potentials beyond Kr, and with diffuse s and p functions for an anion. Differences of its forces gave the harmonic vibrations. Hirshfeld's charges and spins rest on spherical, spin-restricted Hartree–Fock atoms in their ground configurations, with fractional fillings.", "search": "A neutral's shapes, conformers and spins were searched with the learned potential OrbMol-v2, and then with DFT. Each ion was relaxed in its likely spins, first in def2-SVP, from the neutral's structure, from forms that the potential proposed and, with up to 8 atoms, from stretched and bent ones. It's the lowest form that any start reached, even if its bonds changed. Other isomers weren't searched for, and may lie lower.", "energies": "Differences of single points on those structures, with all electrons and scalar relativity (X2C), in x2c-TZVPPall with diffuse s, p and d functions (on H, x2c-TZVPall with a diffuse s). Each electronic state is the lowest found in ωB97X-D3(BJ), and the other methods start from it. Open shells are unrestricted, and so is a singlet where that was found to lower it. The main method is ωB97M-V, whose VV10 term is added after convergence, and B2GP-PLYP is a double hybrid. Each species has the spin that is lowest in ωB97M-V, unless all three other functionals put another lower. PBE0, and r²SCAN more so, tend to spread a hole or an extra electron too widely, which makes such ions too stable. An anion counts only if it holds its electron, in ωB97M-V and at its own structure, since the energy of one that doesn't depends on the basis.", "CCSD(T)": "On BHandHLYP's determinant of the same state, in x2c-QZVPPall with diffuse s to f functions (on H, x2c-TZVPPall with diffuse s and p). The empty orbitals are cut to the natural ones with fillings over about 10⁻⁴, and MP2 adds the rest. The valence is correlated, with the outer core of groups 1 to 12 and the filled d shell of groups 13 and 14. It isn't extrapolated to a complete basis.", "shared_terms": "Every method's value includes the same spin–orbit shift, from two-component X2C with Boettger's screening, in a split-valence basis, with 30% exact and 70% non-collinear Slater exchange, whose spin part is scaled where a transition metal's spin would otherwise change. In tests that scaling itself lowered a state by up to 0.14 eV (2% of an ionisation energy), and which states had it isn't recorded. The shift can also miss much of a degenerate level's lowering, which matters most in small radicals of heavy metals. Adiabatic values and thresholds are for 0 K, with the same unscaled zero-point energies. Vertical ones have none. An affinity is positive where the anion lies below the neutral.", "neutrals_whose_search_was_refined_in_PBE0-D3(BJ)_in_dft": ["MoOCl", "OCH3"]}, "checks_against_measurements": ["On 24 measured vertical ionisation energies of transition metals' compounds (d⁰ and d¹⁰ halides and oxides, metallocenes and two carbonyls), ωB97M-V is off by a mean of 0.22 eV (2.3%), which passes the limit of 5% that was set beforehand, as do its trends. It had no case like this one, so this counts as unchecked.", "On 23 measured adiabatic ionisation energies of transition metals' compounds (small oxides, carbonyls, Cp compounds and three monofluorides), ωB97M-V is off by a mean of 0.22 eV (2.9%), which passes the limit of 5% that was set beforehand, as do its trends. It had no case like this one, so this counts as unchecked.", "On 36 measured adiabatic electron affinities of transition metals' compounds (mostly oxides and carbonyls, with only two halides), ωB97M-V is off by a mean of 0.20 eV (9.8%), which passes the limit of 12% that was set beforehand, as do its trends. It had no case like this one, so this counts as unchecked.", "On 14 measured vertical detachment energies (two thirds of them of metal halides' closed-shell anions), ωB97M-V is off by a mean of 0.13 eV (2.7%), but that is too few to judge. It gave no value for 1 more. Its mean signed error is -2.0%, and its largest is 0.22 eV. Its differences between related molecules are 17% off, and 5 of the 5 that are clearly not zero have the right sign. The other methods' mean errors are PBE0-D3(BJ) 11.1% on 14, r²SCAN-D4 15.0% on 14, B2GP-PLYP-D3(BJ) 5.4% on 14, CCSD(T) 1.2% on 14.", "On 16 measured thresholds of dissociative ionisation (of halomethanes, three hydrides and three carbonyls), ωB97M-V is off by a mean of 0.25 eV (2.1%), which passes the limit of 3% that was set beforehand, as do its trends. It had no case like this one, so this counts as unchecked.", "Vertical affinities and the other thresholds have no check of their own."], "check_of_the_search": "120 of these molecules, of up to 25 atoms, were drawn at random and calculated again from other starts, with twice the search. Of 63 main-group ones, 59 kept their ionisation energies and adiabatic affinity within 0.05 eV (about 0.5% of an ionisation energy), and in 1 a value changed by over 0.2 eV or only one search found the ion. Of 57 with a transition metal, 54 kept their ionisation energies and adiabatic affinity within 0.05 eV (about 0.5% of an ionisation energy), and in none a value changed by over 0.2 eV or only one search found the ion.", "check_in_a_second_code": "Psi4 1.11 repeated ωB97M-V's single points for 56 small molecules drawn at random, from its own first guess and with no search for the electronic state. Of 99 adiabatic ionisation energies and affinities, 88 agree within 0.02 eV (about 0.2% of an ionisation energy, or 1% of an affinity), and 9 differ by over 0.1 eV. In 8 of those Psi4's total energies are the higher, as they would be if it stopped in a higher state. The median difference is 0.3 meV. ", "doubts": ["Some of these results are doubtful; see the notes after them."], "ionisation": {"vertical_ionisation_energy": {"eV": {"ωB97M-V": 8.73, "PBE0-D3(BJ)": 8.59, "r²SCAN-D4": 8.29, "B2GP-PLYP-D3(BJ)": 8.33, "CCSD(T)": 8.46}, "agreement": "They agree on its sign, and span 0.44 eV (5% of ωB97M-V's).", "of_which_eV": {"spin–orbit": 0.0}}, "adiabatic_ionisation_energy": {"eV": {"ωB97M-V": 8.3, "PBE0-D3(BJ)": 8.19, "r²SCAN-D4": 7.96, "B2GP-PLYP-D3(BJ)": 7.96, "CCSD(T)": 8.13}, "agreement": "They agree on its sign, and span 0.34 eV (4% of ωB97M-V's).", "of_which_eV": {"zero-point": 0.02, "spin–orbit": 0.0}}, "the_ion's_relaxation_from_the_neutral's_structure_in_ωB97M-V_eV": -0.45, "the_orbital_that_is_emptied_in_ωB97M-V": {"percent_on": {"Mo 4d": 65, "Cl 3p": 16, "O 2p": 14}, "rms_radius_Å": 1.6, "without_that_electron_it_is_a": "doublet"}}, "attachment": {"vertical_electron_affinity": {"eV": {"ωB97M-V": 1.41, "PBE0-D3(BJ)": 1.24, "r²SCAN-D4": 1.19, "B2GP-PLYP-D3(BJ)": 1.31, "CCSD(T)": 1.39}, "agreement": "They agree on its sign, and span 0.22 eV (16% of ωB97M-V's).", "of_which_eV": {"spin–orbit": 0.0}}, "adiabatic_electron_affinity": {"eV": {"ωB97M-V": 1.59, "PBE0-D3(BJ)": 1.38, "r²SCAN-D4": 1.35, "B2GP-PLYP-D3(BJ)": 1.47, "CCSD(T)": 1.57}, "agreement": "They agree on its sign, and span 0.24 eV (15% of ωB97M-V's).", "of_which_eV": {"zero-point": 0.03, "spin–orbit": 0.01}}, "anion's_vertical_detachment_energy": {"eV": {"ωB97M-V": 1.75, "PBE0-D3(BJ)": 1.54, "r²SCAN-D4": 1.48, "B2GP-PLYP-D3(BJ)": 1.61, "CCSD(T)": 1.69}, "agreement": "They agree on its sign, and span 0.27 eV (15% of ωB97M-V's).", "of_which_eV": {"spin–orbit": 0.01}}, "the_ion's_relaxation_from_the_neutral's_structure_in_ωB97M-V_eV": -0.13, "the_extra_electron's_orbital_in_the_relaxed_anion_in_ωB97M-V": {"percent_on": {"Mo 4d": 70, "Mo 5s": 25}, "rms_radius_Å": 1.6, "without_that_electron_it_is_a": "triplet"}}, "breaking": {"a_threshold_is": "The least energy that an electron has to bring, for two parts at rest in their lowest forms. An ion can appear later than that, since no barrier or rate of breaking is calculated, and attachment happens only at the molecule's resonances, which aren't calculated either. A negative threshold means that the step gives out energy. To break a bond into neutrals or an ion pair, an electron usually has to excite the molecule first, which can take several eV more than the energy given. Only the breaks that are listed were calculated, and another, such as one within a ligand or the loss of H2 or HX, may need less.", "breaks": [{"parts": [{"species": "MoCl(OMe)", "name": "chloro(methoxo)molybdenum", "spins": {"MoCl(OMe)": "quintet", "MoCl(OMe)⁺": "quartet", "MoCl(OMe)⁻": "sextet"}, "in_ωB97M-V_eV": {"adiabatic ionisation energy": 7.45, "adiabatic electron affinity": 1.41}}, {"species": "O", "name": "oxygen atom", "spins": {"O": "triplet", "O⁺": "quartet", "O⁻": "doublet"}, "in_ωB97M-V_eV": {"adiabatic ionisation energy": 13.79, "adiabatic electron affinity": 1.47}}], "thresholds": [{"bond dissociation energy at 0 K": "MoOCl(OMe) → MoCl(OMe) + O", "eV": {"ωB97M-V": 6.61, "PBE0-D3(BJ)": 6.5, "r²SCAN-D4": 6.82, "B2GP-PLYP-D3(BJ)": 6.94, "CCSD(T)": 6.84}, "agreement": "They agree on its sign, and span 0.44 eV (7% of ωB97M-V's).", "of_which_eV": {"zero-point": -0.09, "spin–orbit": 0.0}}, {"dissociative ionisation": "e⁻ + MoOCl(OMe) → MoCl(OMe)⁺ + O + 2 e⁻", "eV": {"ωB97M-V": 14.06, "PBE0-D3(BJ)": 13.92, "r²SCAN-D4": 14.14, "B2GP-PLYP-D3(BJ)": 14.22, "CCSD(T)": 14.19}, "agreement": "They agree on its sign, and span 0.30 eV (2% of ωB97M-V's).", "of_which_eV": {"zero-point": -0.07, "spin–orbit": 0.0}, "dissociation_energy_of_MoOCl(OMe)⁺_into_these_in_ωB97M-V_eV": 5.76}, {"dissociative ionisation": "e⁻ + MoOCl(OMe) → MoCl(OMe) + O⁺ + 2 e⁻", "eV": {"ωB97M-V": 20.4, "PBE0-D3(BJ)": 20.33, "r²SCAN-D4": 20.51, "B2GP-PLYP-D3(BJ)": 20.59, "CCSD(T)": 20.34}, "agreement": "They agree on its sign, and span 0.26 eV (1% of ωB97M-V's).", "of_which_eV": {"zero-point": -0.09, "spin–orbit": 0.0}, "dissociation_energy_of_MoOCl(OMe)⁺_into_these_in_ωB97M-V_eV": 12.09}, {"dissociative attachment": "e⁻ + MoOCl(OMe) → MoCl(OMe)⁻ + O", "eV": {"ωB97M-V": 5.2, "PBE0-D3(BJ)": 5.05, "r²SCAN-D4": 5.42, "B2GP-PLYP-D3(BJ)": 5.55, "CCSD(T)": 5.35}, "agreement": "They agree on its sign, and span 0.50 eV (10% of ωB97M-V's).", "of_which_eV": {"zero-point": -0.15, "spin–orbit": 0.01}, "dissociation_energy_of_MoOCl(OMe)⁻_into_these_in_ωB97M-V_eV": 6.79}, {"dissociative attachment": "e⁻ + MoOCl(OMe) → MoCl(OMe) + O⁻", "eV": {"ωB97M-V": 5.14, "PBE0-D3(BJ)": 5.14, "r²SCAN-D4": 5.33, "B2GP-PLYP-D3(BJ)": 5.57, "CCSD(T)": 5.44}, "agreement": "They agree on its sign, and span 0.43 eV (8% of ωB97M-V's).", "of_which_eV": {"zero-point": -0.09, "spin–orbit": 0.0}, "dissociation_energy_of_MoOCl(OMe)⁻_into_these_in_ωB97M-V_eV": 6.73}, {"ion pair": "e⁻ + MoOCl(OMe) → MoCl(OMe)⁺ + O⁻ + e⁻", "eV": {"ωB97M-V": 12.59, "PBE0-D3(BJ)": 12.55, "r²SCAN-D4": 12.65, "B2GP-PLYP-D3(BJ)": 12.85, "CCSD(T)": 12.8}, "agreement": "They agree on its sign, and span 0.30 eV (2% of ωB97M-V's).", "of_which_eV": {"zero-point": -0.07, "spin–orbit": 0.0}}]}, {"parts": [{"species": "MoO(OMe)", "name": "methoxooxomolybdenum", "spins": {"MoO(OMe)": "quartet", "MoO(OMe)⁺": "triplet", "MoO(OMe)⁻": "triplet"}, "in_ωB97M-V_eV": {"adiabatic ionisation energy": 7.61, "adiabatic electron affinity": 1.05}}, {"species": "Cl", "name": "chlorine atom", "spins": {"Cl": "doublet", "Cl⁺": "triplet", "Cl⁻": "singlet"}, "in_ωB97M-V_eV": {"adiabatic ionisation energy": 12.99, "adiabatic electron affinity": 3.59}}], "thresholds": [{"bond dissociation energy at 0 K": "MoOCl(OMe) → MoO(OMe) + Cl", "eV": {"ωB97M-V": 4.34, "PBE0-D3(BJ)": 4.29, "r²SCAN-D4": 4.36, "B2GP-PLYP-D3(BJ)": 4.35, "CCSD(T)": 4.27}, "agreement": "They agree on its sign, and span 0.09 eV (2% of ωB97M-V's).", "of_which_eV": {"zero-point": -0.04, "spin–orbit": -0.04}}, {"dissociative ionisation": "e⁻ + MoOCl(OMe) → MoO(OMe)⁺ + Cl + 2 e⁻", "eV": {"ωB97M-V": 11.96, "PBE0-D3(BJ)": 12.0, "r²SCAN-D4": 12.11, "B2GP-PLYP-D3(BJ)": 11.91, "CCSD(T)": 11.99}, "agreement": "They agree on its sign, and span 0.20 eV (2% of ωB97M-V's).", "of_which_eV": {"zero-point": -0.03, "spin–orbit": -0.04}, "dissociation_energy_of_MoOCl(OMe)⁺_into_these_in_ωB97M-V_eV": 3.65}, {"dissociative ionisation": "e⁻ + MoOCl(OMe) → MoO(OMe) + Cl⁺ + 2 e⁻", "eV": {"ωB97M-V": 17.33, "PBE0-D3(BJ)": 17.26, "r²SCAN-D4": 17.38, "B2GP-PLYP-D3(BJ)": 17.24, "CCSD(T)": 17.17}, "agreement": "They agree on its sign, and span 0.21 eV (1% of ωB97M-V's).", "of_which_eV": {"zero-point": -0.04, "spin–orbit": -0.01}, "dissociation_energy_of_MoOCl(OMe)⁺_into_these_in_ωB97M-V_eV": 9.03}, {"dissociative attachment": "e⁻ + MoOCl(OMe) → MoO(OMe)⁻ + Cl", "eV": {"ωB97M-V": 3.3, "PBE0-D3(BJ)": 3.5, "r²SCAN-D4": 3.63, "B2GP-PLYP-D3(BJ)": 3.41, "CCSD(T)": 3.24}, "agreement": "They agree on its sign, and span 0.39 eV (12% of ωB97M-V's).", "of_which_eV": {"zero-point": -0.07, "spin–orbit": -0.04}, "dissociation_energy_of_MoOCl(OMe)⁻_into_these_in_ωB97M-V_eV": 4.89}, {"dissociative attachment": "e⁻ + MoOCl(OMe) → MoO(OMe) + Cl⁻", "eV": {"ωB97M-V": 0.76, "PBE0-D3(BJ)": 0.77, "r²SCAN-D4": 0.79, "B2GP-PLYP-D3(BJ)": 0.84, "CCSD(T)": 0.74}, "agreement": "They agree on its sign, and span 0.10 eV (13% of ωB97M-V's).", "of_which_eV": {"zero-point": -0.04, "spin–orbit": 0.0}, "dissociation_energy_of_MoOCl(OMe)⁻_into_these_in_ωB97M-V_eV": 2.35}, {"ion pair": "e⁻ + MoOCl(OMe) → MoO(OMe)⁺ + Cl⁻ + e⁻", "eV": {"ωB97M-V": 8.37, "PBE0-D3(BJ)": 8.48, "r²SCAN-D4": 8.54, "B2GP-PLYP-D3(BJ)": 8.41, "CCSD(T)": 8.46}, "agreement": "They agree on its sign, and span 0.17 eV (2% of ωB97M-V's).", "of_which_eV": {"zero-point": -0.03, "spin–orbit": 0.0}}]}, {"parts": [{"species": "MoOCl", "name": "chlorooxomolybdenum", "spins": {"MoOCl": "quartet", "MoOCl⁺": "triplet", "MoOCl⁻": "triplet"}, "in_ωB97M-V_eV": {"adiabatic ionisation energy": 8.26, "adiabatic electron affinity": 1.53}}, {"species": "OCH3", "name": "methoxy radical", "spins": {"OCH3": "doublet", "OCH3⁺": "singlet", "OCH3⁻": "singlet"}, "in_ωB97M-V_eV": {"adiabatic ionisation energy, to OCH3⁺ (rearranged)": 7.17, "adiabatic electron affinity": 1.46}, "notes": ["OCH3⁺ has 1 stretched or broken C–H bond (1.89 Å) and 1 new O–H contact at a bonding distance (0.98 Å).", "In the search's def2-SVP, the lowest form with the neutral's bonds is a triplet 3.5 eV higher, which may not be a minimum."]}], "thresholds": [{"bond dissociation energy at 0 K": "MoOCl(OMe) → MoOCl + OCH3", "eV": {"ωB97M-V": 4.06, "PBE0-D3(BJ)": 3.95, "r²SCAN-D4": 4.0, "B2GP-PLYP-D3(BJ)": 4.21, "CCSD(T)": 4.14}, "agreement": "They agree on its sign, and span 0.26 eV (6% of ωB97M-V's).", "of_which_eV": {"zero-point": -0.15, "spin–orbit": 0.0}}, {"dissociative ionisation": "e⁻ + MoOCl(OMe) → MoOCl⁺ + OCH3 + 2 e⁻", "eV": {"ωB97M-V": 12.32, "PBE0-D3(BJ)": 12.28, "r²SCAN-D4": 12.36, "B2GP-PLYP-D3(BJ)": 12.42, "CCSD(T)": 12.48}, "agreement": "They agree on its sign, and span 0.20 eV (2% of ωB97M-V's).", "of_which_eV": {"zero-point": -0.14, "spin–orbit": 0.0}, "dissociation_energy_of_MoOCl(OMe)⁺_into_these_in_ωB97M-V_eV": 4.02}, {"dissociative ionisation": "e⁻ + MoOCl(OMe) → MoOCl + OCH3⁺ (rearranged) + 2 e⁻", "eV": {"ωB97M-V": 11.23, "PBE0-D3(BJ)": 11.32, "r²SCAN-D4": 11.44, "B2GP-PLYP-D3(BJ)": 11.38, "CCSD(T)": 11.28}, "agreement": "They agree on its sign, and span 0.21 eV (2% of ωB97M-V's).", "of_which_eV": {"zero-point": -0.04, "spin–orbit": 0.0}, "dissociation_energy_of_MoOCl(OMe)⁺_into_these_in_ωB97M-V_eV": 2.93}, {"dissociative attachment": "e⁻ + MoOCl(OMe) → MoOCl⁻ + OCH3", "eV": {"ωB97M-V": 2.53, "PBE0-D3(BJ)": 2.66, "r²SCAN-D4": 2.73, "B2GP-PLYP-D3(BJ)": 2.76, "CCSD(T)": 2.63}, "agreement": "They agree on its sign, and span 0.23 eV (9% of ωB97M-V's).", "of_which_eV": {"zero-point": -0.16, "spin–orbit": -0.01}, "dissociation_energy_of_MoOCl(OMe)⁻_into_these_in_ωB97M-V_eV": 4.12}, {"dissociative attachment": "e⁻ + MoOCl(OMe) → MoOCl + OCH3⁻", "eV": {"ωB97M-V": 2.6, "PBE0-D3(BJ)": 2.58, "r²SCAN-D4": 2.61, "B2GP-PLYP-D3(BJ)": 2.71, "CCSD(T)": 2.6}, "agreement": "They agree on its sign, and span 0.13 eV (5% of ωB97M-V's).", "of_which_eV": {"zero-point": -0.18, "spin–orbit": 0.0}, "dissociation_energy_of_MoOCl(OMe)⁻_into_these_in_ωB97M-V_eV": 4.19}, {"ion pair": "e⁻ + MoOCl(OMe) → MoOCl⁻ + OCH3⁺ (rearranged) + e⁻", "eV": {"ωB97M-V": 9.71, "PBE0-D3(BJ)": 10.03, "r²SCAN-D4": 10.17, "B2GP-PLYP-D3(BJ)": 9.93, "CCSD(T)": 9.77}, "agreement": "They agree on its sign, and span 0.46 eV (5% of ωB97M-V's).", "of_which_eV": {"zero-point": -0.05, "spin–orbit": -0.01}}]}], "notes": ["In ωB97M-V the lowest dissociative ionisation here is e⁻ + MoOCl(OMe) → MoOCl + OCH3⁺ (rearranged) + 2 e⁻, at 11.23 eV. It's the lowest in the other methods too.", "Of the thresholds given, the lowest whose ion keeps its own bonds is e⁻ + MoOCl(OMe) → MoO(OMe)⁺ + Cl + 2 e⁻, at 11.96 eV.", "In ωB97M-V the lowest dissociative attachment here is e⁻ + MoOCl(OMe) → MoO(OMe) + Cl⁻, at 0.76 eV. It's the lowest in the other methods too."]}, "structures": [{"species": "MoOCl(OMe)", "spin": "triplet", "⟨S²⟩_in_ωB97M-V": 2.01, "spins_relaxed": ["singlet", "triplet"], "electronic_energies_of_other_low_spins_over_this_one_eV": {"singlet": {"ωB97M-V": 0.19, "PBE0-D3(BJ)": 0.24, "r²SCAN-D4": 0.15, "B2GP-PLYP-D3(BJ)": 0.21, "note": "This is a mixture of spins (⟨S²⟩ is 0.74 in ωB97M-V), so the pure singlet's gap may differ much."}}, "starts_relaxed": {"by the learned potential": 50, "by DFT": 10}, "in_ωB97X-D3(BJ)": {"parts": [{"part": "Mo", "count": 1, "Hirshfeld_charge_e": 0.76, "Hirshfeld_spin": 1.82}, {"part": "O", "count": 1, "distances_Å": {"Mo–O": 1.654}, "Hirshfeld_charge_e": -0.34, "Hirshfeld_spin": -0.03}, {"part": "Cl", "count": 1, "distances_Å": {"Mo–Cl": 2.289}, "Hirshfeld_charge_e": -0.26, "Hirshfeld_spin": 0.11}, {"part": "OMe", "count": 1, "distances_Å": {"Mo–O": 1.866}, "Hirshfeld_charge_e": -0.16, "Hirshfeld_spin": 0.1}], "angles_degrees": {"Cl–Mo–O": [115, 117], "O–Mo–O": [128]}, "zero_point_energy_eV": 1.252, "harmonic_wavenumbers_cm⁻¹": "47 78 82 151 196 242 418 571 1077 1170 1180 1198 1487 1500 1505 3046 3121 3134", "atoms_Å": "Mo 0.000 0.000 0.000; O -0.919 -1.366 -0.160; Cl -1.119 1.993 0.116; C 3.082 -0.574 0.054; O 1.859 0.127 0.088; H 3.899 0.135 0.205; H 3.210 -1.067 -0.914; H 3.112 -1.329 0.846"}}, {"species": "MoOCl(OMe)⁺", "spin": "doublet", "⟨S²⟩_in_ωB97M-V": 0.75, "spins_relaxed": ["doublet", "quartet"], "starts_relaxed": {"by the learned potential": 28, "by DFT": 9}, "in_ωB97X-D3(BJ)": {"parts": [{"part": "Mo", "count": 1, "Hirshfeld_charge_e": 1.08, "Hirshfeld_spin": 0.93}, {"part": "O", "count": 1, "distances_Å": {"Mo–O": 1.629}, "Hirshfeld_charge_e": -0.2, "Hirshfeld_spin": 0.0}, {"part": "Cl", "count": 1, "distances_Å": {"Mo–Cl": 2.187}, "Hirshfeld_charge_e": -0.01, "Hirshfeld_spin": 0.03}, {"part": "OMe", "count": 1, "distances_Å": {"Mo–O": 1.769}, "Hirshfeld_charge_e": 0.12, "Hirshfeld_spin": 0.04}], "angles_degrees": {"Cl–Mo–O": [113, 117], "O–Mo–O": [112]}, "zero_point_energy_eV": 1.273, "harmonic_wavenumbers_cm⁻¹": "58 66 82 179 240 300 493 620 1096 1153 1159 1168 1473 1478 1482 3090 3201 3204", "atoms_Å": "Mo 0.000 0.000 0.000; O 0.346 1.493 0.551; Cl -1.585 -0.005 -1.507; C 2.845 -1.057 -0.773; O 1.463 -0.926 -0.365; H 3.405 -0.212 -0.376; H 3.198 -1.999 -0.356; H 2.863 -1.084 -1.862"}}, {"species": "MoOCl(OMe)⁻", "spin": "doublet", "⟨S²⟩_in_ωB97M-V": 0.76, "spins_relaxed": ["doublet", "quartet"], "electronic_energies_of_other_low_spins_over_this_one_eV": {"quartet": {"ωB97M-V": 0.33, "PBE0-D3(BJ)": 0.15, "r²SCAN-D4": 0.14, "B2GP-PLYP-D3(BJ)": 0.37}}, "starts_relaxed": {"by the learned potential": 48, "by DFT": 16}, "in_ωB97X-D3(BJ)": {"parts": [{"part": "Mo", "count": 1, "Hirshfeld_charge_e": 0.27, "Hirshfeld_spin": 0.92}, {"part": "O", "count": 1, "distances_Å": {"Mo–O": 1.678}, "Hirshfeld_charge_e": -0.47, "Hirshfeld_spin": -0.03}, {"part": "Cl", "count": 1, "distances_Å": {"Mo–Cl": 2.353}, "Hirshfeld_charge_e": -0.41, "Hirshfeld_spin": 0.06}, {"part": "OMe", "count": 1, "distances_Å": {"Mo–O": 1.938}, "Hirshfeld_charge_e": -0.39, "Hirshfeld_spin": 0.05}], "angles_degrees": {"Cl–Mo–O": [118, 120], "O–Mo–O": [122]}, "zero_point_energy_eV": 1.218, "harmonic_wavenumbers_cm⁻¹": "36 81 101 138 175 221 347 514 1019 1162 1179 1193 1478 1496 1502 2965 3010 3027", "atoms_Å": "Mo 0.000 0.000 0.000; O 0.180 1.658 -0.177; Cl -2.135 -0.967 -0.204; C 2.342 -1.898 -0.570; O 1.511 -1.180 0.284; H 3.009 -1.238 -1.143; H 2.975 -2.586 0.014; H 1.772 -2.499 -1.294"}}], "notes_on_the_results": {"doubts": ["CCSD(T) is unsure, since its triples move it by 0.81 eV for e⁻ + MoOCl(OMe) → MoCl(OMe)⁻ + O (and over 0.6 eV for 2 more thresholds).", "The methods disagree on the spin of MoOCl⁻: the quintet is lower in PBE0-D3(BJ) and r²SCAN-D4, by up to 0.12 eV. The relaxed MoOCl⁻ is taken as the triplet in every method."]}, "run_times": ["search over shapes, conformers and spins, with the learned potential OrbMol-v2, 3 runs (7 to 8 atoms): 23 to 30 s each on 4 vCPUs (AMD EPYC, Intel Xeon).", "ωB97X-D3(BJ) relaxations of a neutral species, with its vibrations, and its single points in four functionals and with spin–orbit coupling, and its ions at that structure, its Hartree–Fock orbitals and its dipole in small fields, in PySCF, 7 runs (1 to 8 atoms): 20 to 2,452 s each on 4 vCPUs (AMD EPYC).", "CCSD(T) in a quadruple-zeta basis, in PySCF, 18 runs (7 to 8 atoms): 307 to 1,870 s each on 16 vCPUs (AMD EPYC, Intel Xeon).", "search over the ions' shapes, conformers and spins, with the learned potential OrbMol-v2, 5 runs (3 to 8 atoms): 30 to 58 s each on 4 vCPUs (AMD EPYC, Intel Xeon).", "ωB97X-D3(BJ) relaxations of a cation, with its vibrations, and its single points in four functionals and with spin–orbit coupling, in PySCF, 7 runs (1 to 8 atoms): 7 to 1,238 s each on 4 vCPUs (AMD EPYC, Intel Xeon).", "ωB97X-D3(BJ) relaxations of an anion, with its vibrations, and its single points in four functionals and with spin–orbit coupling, in PySCF, 7 runs (1 to 8 atoms): 10 to 2,957 s each on 4 vCPUs (AMD EPYC, Intel Xeon).", "CCSD(T) in a quadruple-zeta basis, in PySCF, 9 runs (1 to 5 atoms): 5 to 30 s each on 4 vCPUs (AMD EPYC).", "CCSD(T) in a quadruple-zeta basis, in PySCF, 6 runs (3 atoms): 132 to 445 s each on 8 vCPUs (AMD EPYC, Intel Xeon)."]}